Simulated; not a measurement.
{"formula": "CrCoNi", "space_group": "Imm2", "property": "altermagnetism and spin splitting", "method": {"name": "r²SCAN", "program": "dft", "known_error": "Its classing of a given order agreed with a second analysis for all 137 antiferromagnets in our tests, so it is as sure as the calculated order and structure."}, "notes": ["The remaining notes are on the crystal's structure and ground state.", "r²SCAN puts the magnetic metals Cr, Fe and Co too low in energy beside many of their compounds, so one that has been made can seem unstable, most of all where that element is among its competing phases.", "r²SCAN can give a metal moments that are too large, or that the real one lacks, and can choose the wrong order."], "caution": "The crystal's structure or ground state is in some doubt; see the notes after the results.", "structure": {"cell": {"a": 2.568, "b": 3.447, "c": 7.654}, "sites": [["Cr", "2a", 0, 0, 0], ["Co", "2a", 0, 0, 0.3267], ["Ni", "2a", 0, 0, 0.6674]], "relaxed_in": "r²SCAN", "starting_structure": "a calculated one from the Alexandria database"}, "values": {"is_altermagnet": false, "largest_spin_moment_within_a_sphere_μB": 2.34}, "ground_state": {"method": "r²SCAN", "program": "dft", "energy_above_hull_meV_per_atom": 158, "magnetic_order": "antiferromagnetic"}, "notes_on_the_results": {"notes": ["In the calculated order, spins are opposed in all of the Co–Cr pairs at 2.50 Å and in half at 2.53 Å. The real crystal's pattern can be another.", "It isn't an altermagnet, since a translation takes one spin's atoms to the other's, which makes the two spins' bands the same at every k-point. None of the orders that were searched is one.", "The remaining notes are on the crystal's structure and ground state.", "In its magnetic order, a distortion strains the crystal by up to 0.5% and shifts atoms by up to 0.04 Å, which is averaged out in the structure that is given."]}}